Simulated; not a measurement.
{"material": "amorphous In₉₄Ga₆ oxide", "family": "amorphous oxide semiconductors", "design": {"base": "In", "second": "Ga", "second_percent": 6, "third": null, "third_percent": 0, "fourth": null, "fourth_percent": 0}, "nominal_atomic_percent": {"Ga": 2.4, "In": 37.6, "O": 60.0}, "method": "One cell of this glass, which learned potentials quenched from the melt and DFT then relaxed. One cell's values scatter about the glass's. Springs kept the hot anions from pairing. So fast a quench leaves more disorder than a real glass has, and the composition may really crystallise or unmix. VASP then calculated the cells in r²SCAN+rVV10 at one k-point, without spin. A cell counts as relaxed if no force is over 0.15 eV/Å. A learned potential proposes how the ions follow a strain or a field, and directions in which it slides are pinned. That can leave one cell's modulus a fifth too high. The moduli are Voigt's averages, an upper bound. Neighbours are counted within 1.32 times the cation's usual distance to its three nearest anions, and their means are over the cations. The mean bond length averages each kind of bond's median. The formation energy is from the elements' crystals and molecules, whose runs had their own cutoff and k-meshes, with no correction. The electrons' responses are plain r²SCAN's. ε∞ is from our DFT code, by perturbation theory on a 3×3×3 mesh, with the cells as VASP had relaxed them. The ions' part of κ is VASP's, with Born charges from a finite field at one k-point. The spectrum is VASP's, of independent electrons on a 3×3×3 mesh, with the empty bands raised by HSE06's shift. Tauc's line is fitted where α is 30,000 to 200,000 per cm, and no gap is given where it ends well below the cells' lowest transitions. The index is at 633 nm, from our DFT code's ε∞, with that spectrum's dispersion.", "check_against_measurements": {"summary": "Against measurements on dense films and bulk glasses of oxides and oxynitrides, this method's mean error, and its root-mean-square error in a change, were: density 1% low and 5% (45 cases); Young's modulus 18% low and 21% (29 cases); index 1% high and 3% (34 cases); dielectric constant κ 3% low and 37% (76 cases); Tauc gap 13% low and 23% (31 cases, and 1 with no value). Over amorphous materials of all sorts, they were 1% high and 2% for 50 bond lengths, and 1% high and 13% for 53 coordination numbers. No formation energy or thermal conductivity was compared. Those cases had ε∞ from VASP's finite field at one k-point, so the index and κ with our DFT code's ε∞ haven't been compared with measurements.", "properties": {"density": {"bar": "met", "least_change_taken_as_resolved": "12%"}, "Young's modulus": {"bar": "missed, with an error in a change of 21% (23% among films), against a bar of 11% and 64% for predicting no change", "least_change_taken_as_resolved": "26%"}, "refractive index": {"bar": "missed, with an error in a change of 4.1% among films, against a bar of 3.5% and 19% for predicting no change", "least_change_taken_as_resolved": "7%"}, "dielectric constant κ": {"bar": "missed, with an error in a change of 37% (45% among films), against a bar of 15% and 90% for predicting no change", "least_change_taken_as_resolved": "57%"}, "mean bond length": {"bar": "missed, with an error in a change of 2.7% among films, against a bar of 2% and 22% for predicting no change", "least_change_taken_as_resolved": "4%"}, "mean coordination number": {"bar": "missed, with an error in a change of 13% (15% among films), against a bar of 10% and 69% for predicting no change", "least_change_taken_as_resolved": "17%"}}}, "atoms_in_the_cell": {"Ga": 3, "In": 37, "O": 60}, "density_g_per_cm3": 6.619, "youngs_modulus_gpa": 89.483, "mean_coordination": 5.4, "mean_bond_length_angstrom": 2.132, "formation_energy_ev_per_atom": -1.756, "static_dielectric_constant": 14.0, "refractive_index": 2.207, "bulk_modulus_gpa": 91.221, "shear_modulus_gpa": 33.476, "electronic_dielectric_constant": 4.493, "hse06_gap_between_levels_at_gamma_ev": 1.94, "failures": [], "structure_from_the_learned_potential": {"cubic_cell_side_angstrom": 11.109, "positions_angstrom": {"Ga": [[4.361, 8.673, 2.609], [9.87, 2.525, 6.218], [9.433, 4.931, 8.321]], "In": [[0.511, 7.266, 9.491], [4.379, 7.07, 8.08], [4.85, 3.485, 7.817], [10.524, 4.529, 0.246], [1.188, 7.371, 1.712], [10.936, 4.818, 4.09], [2.567, 4.003, 2.25], [5.86, 3.201, 11.034], [5.465, 7.984, 5.145], [5.634, 2.863, 4.677], [8.624, 6.572, 2.687], [5.556, 5.726, 2.384], [7.326, 6.464, 10.577], [7.537, 1.791, 8.069], [1.883, 2.082, 10.257], [0.901, 10.201, 10.334], [6.508, 0.551, 1.756], [9.543, 9.244, 1.385], [7.224, 9.935, 9.88], [2.941, 5.293, 10.291], [10.309, 10.575, 7.541], [10.302, 8.346, 4.622], [4.418, 0.284, 9.45], [8.074, 7.883, 7.337], [3.343, 0.55, 1.638], [8.383, 3.008, 2.775], [9.174, 1.113, 10.944], [2.518, 6.615, 4.833], [8.203, 11.065, 4.631], [2.253, 2.824, 5.035], [4.281, 8.107, 10.987], [1.518, 4.333, 7.587], [7.618, 5.214, 5.378], [0.227, 1.386, 2.22], [1.999, 0.868, 7.181], [2.069, 10.17, 4.578], [4.923, 11.042, 5.913]], "O": [[9.21, 3.665, 4.928], [0.681, 10.808, 6.048], [9.232, 3.148, 7.877], [1.354, 3.946, 9.655], [1.489, 4.949, 5.561], [1.682, 11.076, 2.756], [0.89, 3.071, 3.445], [9.486, 1.311, 3.183], [3.829, 3.512, 3.847], [3.694, 10.823, 7.604], [6.441, 0.744, 9.549], [2.995, 2.793, 7.032], [4.97, 1.877, 1.275], [2.081, 2.247, 1.216], [1.558, 5.726, 3.009], [10.653, 2.499, 0.344], [0.556, 2.575, 6.464], [3.499, 5.116, 8.247], [0.996, 5.882, 0.186], [0.004, 5.774, 8.114], [6.593, 9.894, 5.535], [0.817, 0.798, 8.94], [6.138, 7.459, 6.998], [8.304, 7.556, 0.952], [9.566, 6.331, 4.647], [3.575, 7.595, 6.293], [7.939, 10.533, 0.663], [3.928, 4.834, 0.94], [5.524, 7.673, 1.509], [4.236, 6.874, 3.641], [2.734, 0.008, 10.76], [8.925, 0.197, 9.051], [9.372, 9.084, 6.355], [5.803, 4.397, 6.104], [6.814, 4.183, 3.495], [4.915, 10.309, 1.79], [8.949, 0.914, 6.375], [5.307, 6.542, 9.898], [10.674, 10.988, 0.711], [6.546, 3.485, 9.064], [2.884, 8.496, 1.455], [3.137, 0.852, 5.131], [3.976, 2.397, 9.665], [4.112, 9.503, 4.304], [2.709, 7.365, 9.648], [10.465, 7.699, 2.558], [0.288, 9.149, 8.633], [6.738, 4.946, 0.822], [7.691, 2.213, 0.872], [6.946, 6.779, 4.019], [9.031, 9.594, 3.483], [9.114, 5.331, 10.079], [9.649, 4.701, 2.223], [1.256, 8.267, 4.444], [8.363, 5.853, 7.205], [0.178, 8.451, 0.124], [8.076, 8.154, 9.365], [6.752, 1.275, 3.741], [5.884, 1.729, 6.605], [5.178, 9.437, 9.733]]}}, "structure_relaxed_by_dft": {"cubic_cell_side_angstrom": 11.077, "positions_angstrom": {"Ga": [[4.397, 8.603, 2.572], [9.841, 2.558, 6.212], [9.403, 4.981, 8.299]], "In": [[0.521, 7.294, 9.451], [4.344, 7.075, 8.06], [4.875, 3.494, 7.781], [10.593, 4.556, 0.204], [1.199, 7.378, 1.737], [10.909, 4.847, 4.08], [2.549, 3.914, 2.209], [5.736, 3.185, 11.049], [5.434, 7.917, 5.154], [5.614, 2.828, 4.637], [8.609, 6.664, 2.702], [5.552, 5.644, 2.411], [7.289, 6.434, 10.567], [7.524, 1.803, 8.092], [2.028, 2.05, 10.157], [0.885, 10.212, 10.293], [6.411, 0.531, 1.844], [9.527, 9.264, 1.381], [7.233, 9.872, 9.886], [2.97, 5.328, 10.267], [10.295, 10.587, 7.511], [10.343, 8.379, 4.636], [4.457, 0.215, 9.303], [7.94, 7.971, 7.226], [3.271, 0.488, 1.611], [8.456, 3.153, 2.498], [9.043, 1.124, 10.948], [2.53, 6.551, 4.812], [8.17, 11.011, 4.671], [2.263, 2.857, 5.031], [4.286, 8.14, 10.936], [1.498, 4.289, 7.602], [7.626, 5.195, 5.379], [0.131, 1.366, 2.292], [2.029, 0.831, 7.105], [2.141, 10.125, 4.551], [5.028, 11.044, 5.754]], "O": [[9.23, 3.719, 4.926], [0.699, 10.739, 5.981], [9.205, 3.18, 7.877], [1.301, 3.898, 9.708], [1.477, 4.929, 5.572], [1.615, 10.998, 2.74], [0.872, 3.037, 3.453], [9.27, 1.343, 3.199], [3.824, 3.629, 3.854], [3.74, 10.767, 7.452], [6.441, 0.713, 9.572], [3.006, 2.769, 7.042], [4.838, 1.891, 1.433], [1.933, 2.192, 1.151], [1.58, 5.678, 2.98], [10.222, 2.624, 0.714], [0.57, 2.54, 6.461], [3.463, 5.095, 8.223], [1.074, 5.916, 0.184], [0.052, 5.762, 8.122], [6.66, 9.715, 5.74], [0.846, 0.823, 8.884], [6.099, 7.188, 6.938], [8.281, 7.593, 0.926], [9.571, 6.392, 4.646], [3.532, 7.612, 6.262], [7.885, 10.502, 0.708], [3.959, 4.696, 0.899], [5.523, 7.569, 1.465], [4.231, 6.849, 3.621], [2.785, 11.036, 10.66], [8.925, 0.21, 9.05], [9.375, 9.105, 6.335], [5.803, 4.359, 6.057], [6.837, 4.066, 3.471], [4.882, 10.208, 1.613], [8.924, 0.936, 6.379], [5.253, 6.477, 9.893], [10.63, 11.027, 0.69], [6.531, 3.485, 9.088], [2.891, 8.473, 1.445], [3.171, 0.889, 5.031], [4.052, 2.358, 9.639], [4.218, 9.514, 4.238], [2.711, 7.395, 9.594], [10.463, 7.756, 2.558], [0.315, 9.161, 8.577], [6.77, 4.886, 0.858], [7.482, 2.147, 0.886], [6.903, 6.711, 3.988], [8.988, 9.571, 3.488], [9.117, 5.357, 10.072], [9.686, 4.858, 2.207], [1.325, 8.231, 4.37], [8.412, 5.933, 7.147], [0.176, 8.465, 0.118], [8.027, 8.102, 9.281], [6.37, 0.924, 3.955], [5.901, 1.717, 6.65], [5.201, 9.326, 9.55]]}}, "run_times": ["melt and quench on the learned potential PET-MAD-S 1.6, 4 runs (100 atoms): 2,863 to 4,671 s each on 16 vCPUs (AMD EPYC, Intel Xeon).", "r²SCAN response to a field in our DFT code, 4 runs (100 atoms): 28 to 38 s each on one H100."]}